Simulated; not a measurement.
{"formula": "Ho3CuSiS7", "space_group": "P6_3", "property": "elastic stiffness", "method": {"name": "r²SCAN, from the stresses under strains of about 1% with the atoms relaxed, at 0 K", "program": "our DFT code", "known_error": "In our tests of r²SCAN on semiconductors and insulators without moments, the bulk modulus was typically 6% from the measured one (167 crystals), and the shear modulus 4%, mostly too high (57)."}, "notes": ["The constants are the independent ones, in Voigt's notation, with x along a and y in the plane of a and b.", "The first three moduli are a polycrystal's, as Hill's means of Reuss's and Voigt's bounds, and they give the sound speeds and the Debye temperature. The hydrostatic bulk modulus is a single crystal's, in the limit of zero pressure. The minimum conductivity is Cahill's estimate of what vibrations alone would carry in the same solid fully disordered, at high temperature, and isn't the crystal's.", "An elastically stable crystal can still have unstable vibrations.", "With 4f held in the core, any softening from those electrons' order or their response to a strain is left out. In our tests on 19 such crystals of trivalent lanthanides, eight of them elements, the bulk modulus was typically 4% from the measured one.", "The remaining notes are on the crystal's structure and ground state.", "Ho is calculated as trivalent, with its 4f electrons held in the core, so their moment and levels are left out. Its PAW file is pslibrary's, regenerated with an added f projector that was set by agreement with VASP.", "r²SCAN puts Cu's and Ag's filled d levels too high, so such a compound's gap is typically 0.6 to 1.1 eV too narrow, and can close."], "structure": {"cell": {"a": 9.817, "c": 5.685}, "sites": [["Ho", "6c", 0.1303, 0.3576, 0], ["Cu", "2a", 0, 0, 0.4515], ["Si", "2b", "1/3", "2/3", 0.5892], ["S", "2b", "1/3", "2/3", 0.2197], ["S", "6c", 0.0958, 0.2579, 0.4687], ["S", "6c", 0.1058, 0.5824, 0.7388]], "relaxed_in": "r²SCAN", "starting_structure": "a calculated one from the Materials Project"}, "values": {"bulk_modulus_GPa": 75.3, "shear_modulus_GPa": 38.4, "young_modulus_GPa": 98.5, "poisson_ratio": 0.28, "elastically_stable": true, "elastic_constants_GPa": {"C11": 140, "C12": 44.6, "C13": 57.6, "C33": 89.5, "C44": 41.8}, "density_g_per_cm3": 5.67, "hydrostatic_bulk_modulus_GPa": 74.2, "bulk_modulus_bounds_GPa": [74.2, 76.5], "shear_modulus_bounds_GPa": [36.7, 40.1], "universal_anisotropy_index": 0.5, "bulk_over_shear_modulus": 1.96, "young_moduli_along_x_y_z_GPa": [102, 102, 53.5], "linear_compressibilities_along_x_y_z_per_TPa": [3.24, 3.24, 7.0], "longitudinal_sound_speed_km_per_s": 4.72, "transverse_sound_speed_km_per_s": 2.6, "mean_sound_speed_km_per_s": 2.9, "debye_temperature_K": 319, "minimum_lattice_thermal_conductivity_W_per_m_K": 0.76}, "ground_state": {"method": "r²SCAN", "program": "our DFT code", "energy_above_hull_meV_per_atom": 0, "magnetic_order_without_4f_moments": "none"}, "run_times": {"this_property": ["Our DFT code, r²SCAN relaxation in a fixed cell for the elastic constants, 5 runs (24 atoms, 45 k-points): from 25 s (3 steps) to 81 s (5 steps) on 16 vCPUs (AMD EPYC), summing to 4.1 min."]}}